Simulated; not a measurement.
{"material": "P6₃/mmc Mo₂GaC(0001) on I4/mmm Mn₃Ga(112)", "family": "joints between two conductors", "design": {"substrate": "Mn3Ga", "film": "Mo2GaC", "fit": 1}, "method": "One abrupt interface between two stoichiometric slabs in vacuum, at 0 K, with the film strained to the substrate. Indices are on the axes of each space group's standard setting. Each crystal was relaxed beforehand in r²SCAN+rVV10 in VASP. The learned potential PET-MAD ranked its faces and endings, and with D3 chose the arrangement, and but for magnetic metals and some other magnets set the film's thinning and inner displacements and each slab's far face, which DFT holds as they are. r²SCAN+rVV10 in our DFT code (PAW, 480 eV, dipole correction) relaxed up to 6 Å on each side of the interface, and the same atoms of each slab alone, for up to three pairs of endings. The values are those of the pair with the highest work of separation less the cost of its two cuts, which is the potential's less what the bare slabs gain in DFT.", "check_against_measurements": {"summary": "The works were compared with published values for 30 pairs. The 6 pairs of solid elements, whose values rest on estimated surface energies, were 0.27 J/m² off (root mean square), but the 24 of a metal on a carbide, nitride or boride, mostly measured as liquid drops and then raised by 28% (the median by which the solid metals' calculated surface energies exceed their liquids' measured surface tensions), were 1.3 J/m² too high on average, and their differences hardly beat predicting none (1.15 against 1.26 J/m²). The work functions of 41 faces, nearly all of elements, were 0.31 eV off, and 0.11 eV too low on average. Works between other compounds, and the distance, are unchecked. About a fifth of the library was added after this comparison: most of its magnets, ordered alloys and semimetals, every crystal of over 24 atoms, and those with Pr, Nd or a noble gas.", "properties": {"work of separation": {"bar": "missed, with an error in a change of 1.18 J/m², against a bar of 0.45 and 1.44 for predicting no change", "least_change_taken_as_resolved": "1.45 J/m²"}, "contact potential": {"bar": "missed, with an error in a change of 0.41 eV, against a bar of 0.30 and 0.82 for predicting no change", "least_change_taken_as_resolved": "0.45 eV"}}}, "warnings": ["r²SCAN often makes a magnetic metal's moments too large, as it may Mn₃Ga's.", "Nothing tests how far the two crystals would react in time, or whether this interface could be grown. Other faces, endings or oxygen contents can give very different values."], "substrate": {"formula": "Mn3Ga", "space_group": "I4/mmm", "lattice_lengths_A": [3.802, 3.802, 7.279], "face": "(112)", "cells_in_the_ending": 1, "outer_planes_before_relaxing": "Mn₃Ga, Mn₃Ga at 2.2 Å", "on_the_relaxed_bare_face": "each element's outermost atom lies at a depth of 0.0 Å for Ga and 0.0 Å for Mn", "bare_work_function_eV": 4.65}, "film": {"formula": "Mo2GaC", "space_group": "P6_3/mmc", "lattice_lengths_A": [3.046, 3.046, 13.104], "face": "(0001)", "cells_in_the_ending": 1, "outer_planes_before_relaxing": "Mo, C at 1.2 Å, Mo at 2.3 Å", "on_the_relaxed_bare_face": "each element's outermost atom lies at a depth of 0.0 Å for Mo, 1.1 Å for C and 4.4 Å for Ga", "note": "The lattice lengths are the unstrained crystal's, and the bare levels the strained film's.", "bare_work_function_eV": 4.75}, "fit": "6 cells of Mo₂GaC(0001) on 2 of Mn₃Ga(112), with [1-100] along [1-10], in 48.7 Å² and 96 atoms; the film is strained by +1.9% and −1.0% in the plane and −0.6% along its normal", "values": {"work_of_separation_J_per_m2": 4.45, "shortest_distance_across_A": 2.52, "contact_potential_eV": 0.1}, "standard_errors": {}, "definitions": {"work_of_separation_J_per_m2": "The energy to part the interface into two relaxed slabs, with the film still strained.", "shortest_distance_across_A": "The shortest distance between an atom of the substrate and one of the film.", "contact_potential_eV": "The film's work function less the substrate's, on the bare faces that join."}, "search": ["the learned potential PET-MAD, with D3's dispersion, relaxed 32 placings of 2 pairs of endings, and has a work of separation of 6.23 J/m² for this one", "Mn₃Ga ends, before relaxing and in one cell of its face, in Mn₃Ga, Mn₃Ga at 2.2 Å", "Mo₂GaC ends, before relaxing and in one cell of its face, in Mo, C at 1.2 Å, Mo at 2.3 Å", "the potential has no spin, and was given V in place of Mn", "in the search, magnetic Mn₃Ga kept its bulk's structure throughout"], "other_endings": [], "bonding": "shortest distance across 2.52 Å (Mo–Mn, the film's atom first); contacts within 1.17 times their covalent radii and 0.7 Å of both atoms' shortest: Mo–Mn 28.8 per nm² at 2.52–3.22 Å, Mo–Ga 12.3 per nm² at 2.59–3.17 Å", "magnetism": ["bulk Mn₃Ga is ferrimagnetic, with 3.7 µB on Mn (opposed) and 2.9 µB on Mn and 2.0 µB for each formula unit, which came lowest from 10 collinear starts in VASP's r²SCAN before it was relaxed, by 82 meV for each magnetic atom; longer and non-collinear orders weren't tried, and the real crystal's may differ", "in our DFT code's spheres, which differ from VASP's, its magnetic atoms nearest the interface have 3.1 to 3.5 µB on Mn, against 3.8 µB on Mn at the bare face; inside the slab they have 2.9 to 3.6 µB on Mn", "with spins started as in the bulk, the joined cell has 30.0 µB, and its parts 32.1"], "moments_of_the_structures_atoms_bohr_magnetons": [-3.79, 3.74, 3.75, -0.09, -3.58, 2.9, 2.9, -0.09, -3.59, 2.92, 2.88, -0.09, -3.61, 2.86, 2.86, -0.09, -3.61, 2.93, 3.01, -0.09, -3.45, 3.19, 3.1, -0.04, -3.79, 3.75, 3.75, -0.09, -3.58, 2.91, 2.89, -0.09, -3.58, 2.89, 2.89, -0.09, -3.6, 2.87, 2.82, -0.09, -3.62, 3.04, 2.82, -0.09, -3.47, 3.15, 3.17, -0.05, 0.09, -0.03, -0.0, 0.01, -0.0, -0.01, 0.0, -0.12, -0.12, 0.02, -0.0, 0.0, -0.0, 0.01, 0.0, 0.17, -0.12, -0.03, -0.0, -0.0, -0.0, 0.01, 0.01, -0.18, 0.12, 0.1, -0.0, 0.01, -0.0, 0.01, 0.0, -0.13, 0.09, 0.1, -0.0, 0.01, 0.0, 0.02, -0.0, -0.18, 0.12, 0.01, -0.0, 0.02, -0.0, 0.03, 0.0, 0.04], "structure": {"cell_A": [[0.0, 5.378, 0.0], [-9.05, 0.0, 0.0], [0.0, 0.0, 38.4]], "symbols": "Mn Mn Mn Ga Mn Mn Mn Ga Mn Mn Mn Ga Mn Mn Mn Ga Mn Mn Mn Ga Mn Mn Mn Ga Mn Mn Mn Ga Mn Mn Mn Ga Mn Mn Mn Ga Mn Mn Mn Ga Mn Mn Mn Ga Mn Mn Mn Ga Ga Mo C Mo Ga Mo C Mo Ga Mo C Mo Ga Mo C Mo Ga Mo C Mo Ga Mo C Mo Ga Mo C Mo Ga Mo C Mo Ga Mo C Mo Ga Mo C Mo Ga Mo C Mo Ga Mo C Mo", "substrate_atoms": 48, "positions_from_the_learned_potential_A": [[-3.46, 2.69, 7.18], [-1.2, 1.34, 7.18], [-1.2, 4.03, 7.18], [-3.46, 0.0, 7.18], [-1.87, 0.0, 9.34], [-4.13, 4.03, 9.34], [-4.13, 1.34, 9.34], [-1.87, 2.69, 9.34], [-0.27, 2.69, 11.5], [-2.53, 1.34, 11.5], [-2.53, 4.03, 11.5], [-0.27, 0.0, 11.5], [-3.2, 0.0, 13.67], [-0.93, 4.03, 13.67], [-0.93, 1.34, 13.67], [-3.2, 2.69, 13.67], [-1.6, 2.69, 15.83], [-3.86, 1.34, 15.83], [-3.86, 4.03, 15.83], [-1.6, 0.0, 15.83], [-4.53, 0.0, 17.99], [-2.26, 4.03, 17.99], [-2.26, 1.34, 17.99], [-4.53, 2.69, 17.99], [-7.99, 2.69, 7.18], [-5.73, 1.34, 7.18], [-5.73, 4.03, 7.18], [-7.99, 0.0, 7.18], [-6.39, 0.0, 9.34], [-8.65, 4.03, 9.34], [-8.65, 1.34, 9.34], [-6.39, 2.69, 9.34], [-4.79, 2.69, 11.5], [-7.06, 1.34, 11.5], [-7.06, 4.03, 11.5], [-4.79, 0.0, 11.5], [-7.72, 0.0, 13.67], [-5.46, 4.03, 13.67], [-5.46, 1.34, 13.67], [-7.72, 2.69, 13.67], [-6.12, 2.69, 15.83], [-8.39, 1.34, 15.83], [-8.39, 4.03, 15.83], [-6.12, 0.0, 15.83], [0.0, 0.0, 17.99], [-6.79, 4.03, 17.99], [-6.79, 1.34, 17.99], [0.0, 2.69, 17.99], [-9.05, 0.0, 31.22], [-1.51, 4.48, 29.14], [-0.0, 3.58, 27.99], [-0.0, 5.36, 26.81], [-1.51, 4.45, 24.73], [-0.0, 5.35, 22.65], [-9.05, 3.54, 21.4], [-1.46, 4.54, 20.29], [-3.02, 0.0, 31.22], [-4.53, 4.48, 29.14], [-3.02, 3.58, 27.99], [-3.02, 5.36, 26.81], [-4.53, 4.45, 24.73], [-3.03, 5.36, 22.64], [-2.99, 3.6, 21.45], [-4.53, 4.41, 20.27], [-1.51, 2.69, 31.22], [-3.02, 1.8, 29.14], [-1.51, 0.89, 27.99], [-1.51, 2.67, 26.81], [-3.02, 1.76, 24.73], [-1.5, 2.69, 22.63], [-1.55, 0.91, 21.47], [-3.08, 1.84, 20.29], [-6.03, 0.0, 31.22], [-7.54, 4.48, 29.14], [-6.04, 3.58, 27.99], [-6.03, 5.36, 26.81], [-7.54, 4.45, 24.73], [-6.03, 5.36, 22.64], [-6.07, 3.6, 21.46], [-7.59, 4.55, 20.3], [-4.52, 2.69, 31.22], [-6.03, 1.8, 29.14], [-4.53, 0.89, 27.99], [-4.53, 2.67, 26.81], [-6.04, 1.76, 24.73], [-4.52, 2.67, 22.65], [-4.53, 0.83, 21.44], [-5.97, 1.84, 20.29], [-7.54, 2.69, 31.22], [-0.0, 1.8, 29.14], [-7.54, 0.89, 27.99], [-7.54, 2.67, 26.81], [-0.0, 1.76, 24.73], [-7.55, 2.69, 22.63], [-7.5, 0.92, 21.48], [-0.0, 1.67, 20.32]], "relaxed_positions_A": [[-3.46, 2.69, 7.18], [-1.2, 1.34, 7.18], [-1.2, 4.03, 7.18], [-3.46, 0.0, 7.18], [-1.87, 0.0, 9.34], [-4.13, 4.03, 9.34], [-4.13, 1.34, 9.34], [-1.87, 2.69, 9.34], [-0.27, 2.69, 11.5], [-2.53, 1.34, 11.5], [-2.53, 4.03, 11.5], [-0.27, 0.0, 11.5], [-3.2, 0.01, 13.66], [-0.93, 4.05, 13.66], [-0.94, 1.36, 13.65], [-3.2, 2.7, 13.66], [-1.59, 2.71, 15.83], [-3.83, 1.38, 15.81], [-3.89, 4.06, 15.82], [-1.59, 0.01, 15.83], [-4.5, 0.11, 18.0], [-2.37, 4.04, 17.99], [-2.13, 1.34, 18.0], [-4.5, 2.68, 18.11], [-7.99, 2.69, 7.18], [-5.73, 1.34, 7.18], [-5.73, 4.03, 7.18], [-7.99, 0.0, 7.18], [-6.39, 0.0, 9.34], [-8.65, 4.03, 9.34], [-8.65, 1.34, 9.34], [-6.39, 2.69, 9.34], [-4.79, 2.69, 11.5], [-7.06, 1.34, 11.5], [-7.06, 4.03, 11.5], [-4.79, 0.0, 11.5], [-7.72, 0.02, 13.66], [-5.46, 4.04, 13.65], [-5.45, 1.35, 13.66], [-7.72, 2.7, 13.66], [-6.11, 2.69, 15.82], [-8.41, 1.38, 15.81], [-8.37, 4.07, 15.83], [-6.12, 0.03, 15.82], [0.01, 0.06, 18.08], [-6.65, 4.04, 17.98], [-6.88, 1.32, 17.98], [0.03, 2.86, 18.01], [-9.05, -0.03, 31.21], [-1.51, 4.46, 29.13], [-0.01, 3.55, 27.97], [-0.0, 5.33, 26.8], [-1.51, 4.42, 24.71], [-0.0, 5.34, 22.68], [-9.05, 3.53, 21.48], [-1.47, 4.44, 20.31], [-3.02, -0.03, 31.21], [-4.53, 4.46, 29.13], [-3.02, 3.55, 27.97], [-3.02, 5.33, 26.8], [-4.53, 4.42, 24.71], [-3.02, 5.33, 22.62], [-3.02, 3.54, 21.47], [-4.54, 4.39, 20.31], [-1.51, 2.66, 31.21], [-3.02, 1.77, 29.13], [-1.51, 0.86, 27.97], [-1.51, 2.64, 26.8], [-3.02, 1.73, 24.71], [-1.51, 2.64, 22.63], [-1.52, 0.84, 21.46], [-3.05, 1.78, 20.31], [-6.04, -0.03, 31.21], [-7.55, 4.46, 29.13], [-6.04, 3.55, 27.97], [-6.04, 5.33, 26.8], [-7.55, 4.42, 24.71], [-6.04, 5.34, 22.62], [-6.04, 3.53, 21.47], [-7.58, 4.46, 20.32], [-4.53, 2.66, 31.21], [-6.04, 1.77, 29.13], [-4.53, 0.86, 27.97], [-4.53, 2.64, 26.8], [-6.04, 1.73, 24.71], [-4.53, 2.64, 22.7], [-4.53, 0.84, 21.46], [-5.99, 1.77, 20.3], [-7.54, 2.66, 31.21], [-0.0, 1.77, 29.13], [-7.55, 0.86, 27.97], [-7.54, 2.64, 26.8], [-0.0, 1.73, 24.71], [-7.55, 2.64, 22.63], [-7.54, 0.86, 21.45], [-0.01, 1.69, 20.32]], "largest_force_eV_per_A": 0.06}, "run_times": ["structure search with the learned potential PET-MAD and D3 (96 atoms): 66 s on 16 vCPUs (AMD EPYC).", "r²SCAN+rVV10 relaxation of a slab in our DFT code, 3 runs (48 to 96 atoms): 44 to 3,462 s each on 16 vCPUs (Intel Xeon).", "r²SCAN+rVV10 single point of a slab in our DFT code (96 atoms): 5,305 s on 60 vCPUs (Intel Xeon).", "r²SCAN+rVV10 single point of a slab in our DFT code, 2 runs (48 atoms): 33 to 99 s each on 16 vCPUs (AMD EPYC, Intel Xeon)."]}